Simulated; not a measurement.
{"formula": "LiV3O(PO4)3", "space_group": "P2_1/m", "property": "electric field gradients and quadrupole couplings", "method": {"name": "r²SCAN+U (U = 1 eV on V)", "program": "dft", "known_error": "In our tests on 74 crystals, none a known magnet or with a U, 83 quadrupole couplings lay typically 10% from the measured ones, but small ones can be far off, and in four salts with nearly degenerate d orbitals Fe's Mössbauer splittings were mostly 1.6 to 3 times too large."}, "notes": ["The gradients are for atoms at rest. Vzz is the tensor's principal value of largest size. A coupling is the size of eQVzz/h, for the isotope's tabulated quadrupole moment Q (Stone, IAEA, INDC(NDS)-0833, 2021). A site's number counts its element's sites in the structure's order.", "The gradients are those of the magnetic state, whose order, uneven filling of the orbitals or slight distortion can give a site a gradient or an asymmetry that the structure's symmetry forbids. Where it makes a site's atoms differ, the largest is given. An NQR line leaves out the hyperfine field of that order, which would split it.", "The remaining notes are on the crystal's structure and ground state.", "In our tests on oxides, the gap in r²SCAN with a U missed measured ones by 0.5 eV on average, and was about as often too wide as too narrow.", "r²SCAN+U can choose the wrong magnetic order, or give one to a crystal that really has none."], "caution": "Some of these results are doubtful; see the notes after them.", "structure": {"cell": {"a": 7.29, "b": 6.263, "c": 10.62, "beta": 99.8}, "sites": [["Li", "2e", 0.3872, 0.25, 0.8688], ["V", "2a", 0, 0, 0], ["V", "2e", 0.3591, 0.25, 0.1981], ["V", "2e", 0.7729, 0.25, 0.4481], ["P", "2e", 0.2262, 0.25, 0.4771], ["P", "2e", 0.6953, 0.25, 0.1232], ["P", "2e", 0.7351, 0.25, 0.7714], ["O", "2e", 0.0196, 0.25, 0.4154], ["O", "2e", 0.1402, 0.25, 0.0961], ["O", "2e", 0.3454, 0.25, 0.3695], ["O", "2e", 0.495, 0.25, 0.0472], ["O", "2e", 0.6537, 0.25, 0.2601], ["O", "2e", 0.7976, 0.25, 0.6441], ["O", "2e", 0.9101, 0.25, 0.882], ["O", "4f", 0.2032, 0.5446, 0.9031], ["O", "4f", 0.2786, 0.0518, 0.5588], ["O", "4f", 0.3849, 0.5588, 0.2017]], "relaxed_in": "r²SCAN+U (U = 1 eV on V)", "starting_structure": "a calculated one from the Materials Project"}, "values": {"sites": {"Li": {"Vzz_1e21_V_per_m2": -0.062, "asymmetry": 0.09, "isotope": "7Li", "quadrupole_coupling_size_MHz": 0.06, "highest_NQR_line_MHz": 0.03}, "V1": {"Vzz_1e21_V_per_m2": -7.59, "asymmetry": 0.88, "Vzz_axis": "at 88° to its shortest bond (to O)", "isotope": "51V", "quadrupole_coupling_size_MHz": 9.54, "highest_NQR_line_MHz": 1.88}, "V2": {"Vzz_1e21_V_per_m2": 5.9, "asymmetry": 0.26, "Vzz_axis": "at 39° to its shortest bond (to O)", "isotope": "51V", "quadrupole_coupling_size_MHz": 7.42, "highest_NQR_line_MHz": 1.58}, "V3": {"Vzz_1e21_V_per_m2": 11.2, "asymmetry": 0.6, "Vzz_axis": "towards a neighbouring O", "isotope": "51V", "quadrupole_coupling_size_MHz": 14.1, "highest_NQR_line_MHz": 2.91}, "P1": {"Vzz_1e21_V_per_m2": -2.36, "asymmetry": 0.64}, "P2": {"Vzz_1e21_V_per_m2": 1.14, "asymmetry": 0.04}, "P3": {"Vzz_1e21_V_per_m2": 2.81, "asymmetry": 0.95}, "O1": {"Vzz_1e21_V_per_m2": 9.7, "asymmetry": 0.02, "isotope": "17O", "quadrupole_coupling_size_MHz": 6.01, "highest_NQR_line_MHz": 1.8}, "O2": {"Vzz_1e21_V_per_m2": 1.99, "asymmetry": 0.23, "isotope": "17O", "quadrupole_coupling_size_MHz": 1.23, "highest_NQR_line_MHz": 0.367}, "O3": {"Vzz_1e21_V_per_m2": 9.92, "asymmetry": 0.36, "isotope": "17O", "quadrupole_coupling_size_MHz": 6.14, "highest_NQR_line_MHz": 1.8}, "O4": {"Vzz_1e21_V_per_m2": 7.46, "asymmetry": 1.0, "isotope": "17O", "quadrupole_coupling_size_MHz": 4.62, "highest_NQR_line_MHz": 1.22}, "O5": {"Vzz_1e21_V_per_m2": -8.34, "asymmetry": 0.94, "isotope": "17O", "quadrupole_coupling_size_MHz": 5.16, "highest_NQR_line_MHz": 1.38}, "O6": {"Vzz_1e21_V_per_m2": 9.9, "asymmetry": 0.06, "isotope": "17O", "quadrupole_coupling_size_MHz": 6.13, "highest_NQR_line_MHz": 1.84}, "O7": {"Vzz_1e21_V_per_m2": 8.76, "asymmetry": 0.76, "isotope": "17O", "quadrupole_coupling_size_MHz": 5.42, "highest_NQR_line_MHz": 1.49}, "O8": {"Vzz_1e21_V_per_m2": 8.28, "asymmetry": 0.23, "isotope": "17O", "quadrupole_coupling_size_MHz": 5.13, "highest_NQR_line_MHz": 1.52}, "O9": {"Vzz_1e21_V_per_m2": 8.97, "asymmetry": 0.11, "isotope": "17O", "quadrupole_coupling_size_MHz": 5.55, "highest_NQR_line_MHz": 1.66}, "O10": {"Vzz_1e21_V_per_m2": 8.88, "asymmetry": 0.37, "isotope": "17O", "quadrupole_coupling_size_MHz": 5.49, "highest_NQR_line_MHz": 1.61}}}, "ground_state": {"method": "r²SCAN+U", "program": "dft", "energy_above_hull_meV_per_atom": 34, "magnetic_order": "ferromagnetic", "kind_of_order_is_decided_in_this_method": false}, "notes_on_the_results": {"notes": ["By Löwdin's projections, V1's d orbitals hold 3.18 electrons, and dxy + dx²−y² − (dxz + dyz)/2 − dz² is −0.51, with z along the axis of Vzz; V2's d orbitals hold 3.11 electrons, and dxy + dx²−y² − (dxz + dyz)/2 − dz² is +0.53, with z along the axis of Vzz; V3's d orbitals hold 3.15 electrons, and dxy + dx²−y² − (dxz + dyz)/2 − dz² is +0.40, with z along the axis of Vzz. These counts move charge from anions to cations, so they compare only between sites with like neighbours, and to about 0.03 electron. A positive imbalance makes Vzz more positive, but uneven p orbitals, which aren't counted, often outweigh it.", "Where the asymmetry is near 1, Vzz's sign and axis say little.", "The remaining notes are on the crystal's structure and ground state.", "The magnetic order is undecided, since the lowest states are too close to rank with confidence.", "The gap depends on the order: in r²SCAN+U and on the same k-points, another state, with opposed spins and no net moment, has a gap that is 0.05 eV wider.", "The electrons with a U may settle in several states, and this is the lowest that a search found in this cell."]}, "run_times": {"this_property": ["r²SCAN+U single point with electric field gradients (40 atoms, 96 k-points, spin-polarised): 4.1 min on 16 vCPUs (Intel Xeon).", "r²SCAN+U single point (40 atoms, 96 k-points, spin-polarised): 4.3 min on 16 vCPUs (Intel Xeon).", "Together these used 2.2 vCPU-hours."]}}